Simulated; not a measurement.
{"formula": "Fe6Si2B", "space_group": "P-62m", "property": "Raman spectrum", "method": {"name": "harmonic modes at Γ, from force constants by displacements in r²SCAN", "program": "The DFT code, with our own scripts for the modes and their symmetries", "known_error": "In our tests on 8 metals, half of 23 measured Raman lines were met within 2.1%, but three were 13 to 15% off."}, "notes": ["Only a few kinds of bond are examined in naming a mode's motion, so it may also stretch others.", "The lines' areas aren't calculated.", "Scattering by magnons is left out.", "The k-points can move a metal's low modes far: in our tests a denser mesh raised one by half in one metal, and made a large imaginary one real in another.", "The remaining notes are on the crystal's structure and ground state.", "r²SCAN can give a metal moments that are too large, or that the real one lacks, and can choose the wrong order."], "caution": "Some of these results are doubtful; see the notes after them.", "structure": {"cell": {"a": 6.155, "c": 2.933}, "sites": [["Fe", "3f", 0.2423, 0, 0], ["Fe", "3g", 0.6153, 0, 0.5], ["Si", "2c", "1/3", "2/3", 0], ["B", "1b", 0, 0, 0.5]], "relaxed_in": "r²SCAN", "starting_structure": "a calculated one, made by putting other elements into a structure from the Materials Project or the Crystallography Open Database and relaxing it with the learned potential PET-OMat"}, "values": {"lines_allowed_by_symmetry": 10, "strongest_line_cm-1": null, "strongest_line_percent_of_area": null, "strongest_line_efficiency_1e-9_per_cm_per_sr": null, "total_efficiency_1e-9_per_cm_per_sr": null, "lines": [{"frequency_cm-1": 127, "symmetry": "E′", "kinetic_energy_and_motion": "Fe 87%"}, {"frequency_cm-1": 198, "symmetry": "E′", "kinetic_energy_and_motion": "Fe 86%"}, {"frequency_cm-1": 206, "symmetry": "A1′", "kinetic_energy_and_motion": "Fe 100%"}, {"frequency_cm-1": 211, "symmetry": "E″", "kinetic_energy_and_motion": "Fe 100%"}, {"frequency_cm-1": 231, "symmetry": "E″", "kinetic_energy_and_motion": "Fe 100%"}, {"frequency_cm-1": 280, "symmetry": "E′", "kinetic_energy_and_motion": "Fe 91%"}, {"frequency_cm-1": 310, "symmetry": "A1′", "kinetic_energy_and_motion": "Fe 100%"}, {"frequency_cm-1": 395, "symmetry": "E′", "kinetic_energy_and_motion": "Si 76%, Fe 19%"}, {"frequency_cm-1": 411, "symmetry": "E′", "kinetic_energy_and_motion": "Si 82%, Fe 18%"}, {"frequency_cm-1": 466, "symmetry": "E′", "kinetic_energy_and_motion": "B 81%, Fe 16%; stretches Fe–B"}], "optical_modes_by_where_symmetry_allows_them": {"Raman": "2A1′ + 2E″", "infrared": "3A2″", "Raman and infrared": "6E′", "neither Raman nor infrared": "A1″ + 2A2′"}}, "ground_state": {"method": "r²SCAN", "program": "dft", "energy_above_hull_meV_per_atom": 0, "magnetic_order": "ferromagnetic"}, "notes_on_the_results": {"notes": ["In r²SCAN the crystal has no gap, so any laser would be in resonance.", "A separate calculation of its harmonic spectrum, by frozen waves, found no imaginary mode at its own wavevectors."]}, "run_times": {"this_property": ["r²SCAN finite-difference Γ-point phonons with their ground state (9 atoms, 1,088 k-points, spin-polarised): 11 min on 16 vCPUs (Intel Xeon)."]}}